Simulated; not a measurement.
{"formula": "La2CoCrO6", "space_group": "R-3", "property": "refractive index and optical absorption", "method": {"name": "r²SCAN+U by independent particles, moved to HSE06's gap, without excitons, local fields, phonons or spin–orbit coupling", "program": "dft"}, "notes": ["In a magnet one shift for all transitions is crude, and those within an ion's own shell, which colour many such crystals, are missing. r²SCAN+U misplaces the f levels of La, so the transitions from or to them are unreliable.", "The onsets share the error of HSE06's gap. In our tests on 44 magnetic insulators of 3d metals, HSE06 missed the measured gap, mostly an edge of absorption, by 0.7 eV on average, and was usually too wide.", "Coordinates of k are in the reciprocal axes of the conventional cell.", "The remaining notes are on the crystal's structure and ground state.", "In our tests on oxides, the gap in r²SCAN with a U missed measured ones by 0.5 eV on average, and was about as often too wide as too narrow.", "r²SCAN+U can choose the wrong magnetic order, or give one to a crystal that really has none."], "caution": "Some of these results are doubtful; see the notes after them.", "structure": {"cell": {"a": 5.486, "c": 13.17}, "sites": [["La", "6c", 0, 0, 0.2494], ["Co", "3a", 0, 0, 0], ["Cr", "3b", 0, 0, 0.5], ["O", "18f", 0.0043, 0.444, 0.7493]], "relaxed_in": "r²SCAN+U (U = 2.3 eV on Co and 1 eV on Cr)", "starting_structure": "a calculated one from the Alexandria database"}, "values": {"refractive_index_at_long_wavelengths": 2.29, "electronic_permittivity": 5.23, "refractive_index_at_589_nm": 2.38, "refractive_index_at_589_nm_by_polarisation": {"across c": 2.39, "along c": 2.34}, "birefringence_at_long_wavelengths": 0.043, "birefringence_at_589_nm": 0.048, "abbe_number": 17, "onset_of_direct_absorption_at_1_per_μm_eV": 3.17, "onset_above_band_gap_eV": 0.16, "onset_of_direct_absorption_at_10_per_μm_eV": 3.55, "direct_absorption_at_589_nm_per_μm": 0, "efficiency_of_an_ideal_solar_cell_0.5_μm_thick_by_direct_absorption_percent": 3.0}, "ground_state": {"method": "r²SCAN+U", "program": "dft", "energy_above_hull_meV_per_atom": 0, "magnetic_order": "ferromagnetic"}, "notes_on_the_results": {"notes": ["The shift to HSE06's gap, of 1.36 eV, is probably set by d or f levels. It would then be false for the other transitions, and this spectrum far from the real one.", "Every transition is moved up by 1.36 eV, which makes the least direct gap 3.01 eV, as in HSE06. That is also its band gap.", "The transition across r²SCAN+U's least direct gap, at the zone-boundary point k = (0, 0.5, 1), is forbidden or nearly so: its Kane energy 2|p|²/m is under 0.01 eV. The first transition at that point whose mean Kane energy is 1 eV or more lies 1.97 eV higher.", "The polarisations' onsets lie close together: their spread, from where one reaches 1 per μm to where all do, is 0.04 eV.", "Up to 10 eV, the mean ε₂, smoothed, has peaks of 2.6 at 3.7 eV, 3.6 at 4.8 eV and 7.6 at 7.9 eV.", "Sunlight (AM1.5G) offers 1.8 mA/cm² above the band gap of 3.01 eV, of which a film 500 nm thick on a mirror, with no reflection at its front, absorbs 1.2. With only the radiative loss of a perfect absorber with that gap, a film's efficiency would be 3.0%.", "If this gap lies between the filled and the empty d levels of Co, HSE06 may overstate it, since in pyrite it sets such levels over 1 eV farther apart than GW does (Zhang and Jiang, 2021, Front. Chem. 9, 747972). The onsets would then be too high, and the index too low."], "on_the_method": {"known_error": "In our test on pyrite, in which so large a shift was set by d levels, this method put the edge of absorption over 1 eV too high."}}, "run_times": {"this_property": ["HSE06 single point (10 atoms, 4×4×4 k-mesh, spin-polarised): 28 s on 16 vCPUs (AMD EPYC).", "r²SCAN+U single point with independent-particle optics, 2 runs (10 atoms, 400 k-points, spin-polarised): 29 s (1 k-point for the optics, 49 empty bands) and 2.2 min (61 empty bands) on 16 vCPUs (AMD EPYC).", "Together these used 50 vCPU-minutes."]}}